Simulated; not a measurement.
{"formula": "YScCF2", "space_group": "P3m1", "property": "band gap under pressure", "method": {"name": "r²SCAN, from cells of slightly less and more volume with the shape and atoms relaxed, at 0 K", "program": "dft", "known_error": "In our tests of r²SCAN on nine mostly stiff crystals without moments, the gap's dE/d ln V was on average 1.0 eV from the measured one and its dE/dP 7 meV per GPa, though a soft crystal's error per GPa can be many times that."}, "notes": ["The remaining notes are on the crystal's structure and ground state.", "The gap in r²SCAN is typically 20 to 30% too narrow, by our tests."], "caution": "Some of these results are doubtful; see the notes after them.", "values": {"gap_slope_with_pressure_meV_per_GPa": 3.0, "gap_slope_with_log_volume_eV": -0.37, "least_direct_gap_slope_with_log_volume_eV": -0.21, "hydrostatic_bulk_modulus_GPa": 122}, "structure": {"cell": {"a": 3.522, "c": 6.194}, "sites": [["Y", "1a", 0, 0, 0], ["Sc", "1b", "1/3", "2/3", 0.4204], ["C", "1c", "2/3", "1/3", 0.2208], ["F", "1a", 0, 0, 0.5801], ["F", "1b", "1/3", "2/3", 0.8148]], "relaxed_in": "r²SCAN", "starting_structure": "a calculated one from the Open Quantum Materials Database"}, "ground_state": {"method": "r²SCAN", "program": "dft", "energy_above_hull_meV_per_atom": 61, "band_gap_eV": 1.41, "magnetic_order": "none"}, "notes_on_the_results": {"notes": ["With 2% less and more volume (steps of 0.02 in ln V), and the shape and atoms relaxed, the pressure changes by +2.63 and −2.24 GPa, which is a bulk modulus of 122 GPa. Each 1% of volume changes a by 0.21% and c by 0.58%.", "The r²SCAN gap changes by +10 meV when squeezed and by −5 meV when stretched, so dE/d ln V is −0.37 eV and dE/dP is 3.0 meV per GPa. The two sides differ, so that slope is rough.", "The least direct gap changes by +6 meV when squeezed and by −2 meV when stretched, so its dE/d ln V is −0.21 eV and its dE/dP is 1.7 meV per GPa. The two sides differ, so that slope is rough.", "A slope of under 1 eV in the volume is within the method's error, so even its sign is unsure."]}, "run_times": {"this_property": ["r²SCAN relaxation in a fixed cell, 7 runs (5 atoms, 648 k-points): from 8 s (2 steps) to 18 s (6 steps) on 4 vCPUs (AMD EPYC), summing to 89 s.", "r²SCAN single point with band energies, 3 runs (5 atoms, 196 k-points, bands at 64 k-points): 5 to 6 s each on 4 vCPUs (AMD EPYC), summing to 16 s.", "Together these used 7.0 vCPU-minutes."]}}